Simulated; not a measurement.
{"formula": "AgOCN", "space_group": "P2_1/m", "property": "Seebeck coefficient against doping and temperature", "of": {"carriers": "electrons"}, "method": {"name": "Boltzmann equation at a constant relaxation time, on r²SCAN's bands with spin–orbit coupling and without rVV10", "program": "The DFT code and BoltzTraP2 26.3.1", "known_error": "In our only tests with gaps over 1 eV in r²SCAN, on three oxides and TiCoSb, whose gaps reach 2.2 eV, it fell short of all 14 measured coefficients, typically by a third."}, "notes": ["BoltzTraP2 interpolated the bands from 363 k-points that symmetry leaves distinct, and misses further points near the edges by about 1 meV.", "Each mass is that of one parabolic band with as many electrons and the same conductivity or Seebeck coefficient.", "The values without an axis are for grains of all orientations side by side. In so low a symmetry the axes are the conductivity's principal ones, which are found anew at each doping and temperature.", "While one sign of carrier conducts, the coefficient depends on how the relaxation time changes with energy, and not on its length. The second set of values has scattering in proportion to the density of states, which in doped crystals missed measurements by more, nearly always falling short, and sometimes had the wrong sign.", "Doping only moves the Fermi level in the static crystal's bands, which is crude at 10²¹ per cm³. Phonon drag and polarons are left out, and whether the crystal can be so doped or so heated isn't calculated.", "The remaining notes are on the crystal's structure and ground state.", "r²SCAN+rVV10 puts Cu's and Ag's filled d levels too high, so such a compound's gap is typically 0.6 to 1.1 eV too narrow, and can close."], "caution": "Some of these results are doubtful; see the notes after them.", "structure": {"cell": {"a": 3.275, "b": 6.113, "c": 5.605, "beta": 86.41}, "sites": [["Ag", "2a", 0, 0, 0], ["C", "2e", 0.3186, 0.25, 0.4239], ["O", "2e", 0.4402, 0.25, 0.6191], ["N", "2e", 0.2045, 0.25, 0.2248]], "relaxed_in": "r²SCAN+rVV10", "starting_structure": "a measured one from the Crystallography Open Database"}, "values": {"net_doping_per_cm3": [1e+18, 1e+19, 1e+20, 1e+21], "seebeck_coefficient_microvolt_per_K": {"300 K": [-581, -384, -199, -73], "600 K": [-688, -490, -297, -131], "900 K": [-749, -551, -355, -173]}, "seebeck_coefficient_with_scattering_by_density_of_states_microvolt_per_K": {"300 K": [-519, -322, -143, -46], "600 K": [-621, -424, -233, -91], "900 K": [-686, -488, -294, -129]}, "seebeck_coefficient_by_axis_microvolt_per_K": {"best conducting": {"300 K": [-588, -392, -207, -77], "600 K": [-697, -500, -305, -135], "900 K": [-756, -558, -361, -177]}, "second": {"300 K": [-581, -383, -197, -64], "600 K": [-677, -479, -284, -114], "900 K": [-731, -532, -336, -154]}, "third": {"300 K": [-551, -354, -167, -66], "600 K": [-659, -461, -270, -138], "900 K": [-742, -544, -351, -190]}}, "conductivity_over_relaxation_time_1e18_per_ohm_m_s": {"300 K": [0.017, 0.17, 1.7, 17], "600 K": [0.017, 0.17, 1.7, 17], "900 K": [0.017, 0.17, 1.7, 17]}, "conductivity_over_relaxation_time_by_axis_1e18_per_ohm_m_s": {"best conducting": {"300 K": [0.031, 0.31, 3.2, 34], "600 K": [0.033, 0.33, 3.3, 35], "900 K": [0.034, 0.34, 3.4, 35]}, "second": {"300 K": [0.013, 0.13, 1.3, 12], "600 K": [0.012, 0.12, 1.2, 11], "900 K": [0.012, 0.12, 1.1, 11]}, "third": {"300 K": [0.0074, 0.074, 0.67, 3.9], "600 K": [0.0056, 0.056, 0.53, 4.4], "900 K": [0.0051, 0.051, 0.5, 4.8]}}, "fermi_level_above_the_conduction_band_bottom_eV": {"300 K": [-0.11, -0.05, 0.02, 0.17], "600 K": [-0.27, -0.15, -0.03, 0.15], "900 K": [-0.46, -0.29, -0.1, 0.12]}, "conductivity_mass_in_electron_masses": {"300 K": [1.6, 1.6, 1.6, 1.7], "600 K": [1.7, 1.7, 1.7, 1.7], "900 K": [1.7, 1.7, 1.7, 1.7]}, "seebeck_mass_in_electron_masses": {"300 K": [2.0, 2.0, 2.0, 2.5], "600 K": [2.3, 2.3, 2.3, 2.5], "900 K": [2.4, 2.4, 2.4, 2.5]}, "highest_power_factor_over_relaxation_time_1e10_W_per_m_K2_s": {"300 K": 9.0, "600 K": 29, "900 K": 51}, "doping_at_that_power_factor_per_cm3": {"300 K": 9e+20, "600 K": 1e+21, "900 K": 1e+21}, "seebeck_coefficient_at_that_power_factor_microvolt_per_K": {"300 K": -78, "600 K": -131, "900 K": -173}, "with_a_coefficient_of_at_least_100_microvolt_per_K": {"highest_power_factor_over_relaxation_time_1e10_W_per_m_K2_s": {"300 K": 8.7}, "doping_at_that_power_factor_per_cm3": {"300 K": 5e+20}, "seebeck_coefficient_at_that_power_factor_microvolt_per_K": {"300 K": -102}}, "gap_of_these_bands_eV": 3.34}, "ground_state": {"method": "r²SCAN+rVV10", "program": "dft", "energy_above_hull_meV_per_atom": 241, "magnetic_order": "none"}, "notes_on_the_results": {"notes": ["The bands have a gap of 3.34 eV, against a gap of 3.36 eV without spin–orbit coupling.", "Within 0.3 eV of their bottom, the conduction bands have minima at Γ (one valley) and at the zone-boundary point k = (0, 0.5, 0) (one valley, 0.16 eV higher). Here k is in the reciprocal axes of the conventional cell. Valleys with a barrier of under 15 meV between them count as one.", "The highest power factor is sought among the dopings of 10¹⁷ to 10²¹ per cm³ that give the coefficient the carriers' own sign, and leave the Fermi level within 0.5 eV of the gap. At 600 and 900 K it is still rising at one of those limits. At 300 K its coefficient is under 100 μV/K in size, so the carriers' own conduction of heat would leave a poor thermoelectric.", "The remaining notes are on the crystal's structure and ground state.", "Its volume ends 6% smaller than in the measured structure from which it began. The calculation leaves out thermal and zero-point expansion.", "Learned potentials relaxed some other structures of this formula and put them higher, and DFT didn't calculate them, so one may still be lower."]}, "run_times": {"this_property": ["r²SCAN single point, 2 runs (8 atoms): 3 s (84 k-points) and 11 s (330 k-points) on 4 vCPUs (AMD EPYC).", "r²SCAN single point with band energies, 2 runs (8 atoms, 84 k-points): 7 s (bands at 21 k-points) and 13 s (bands at 175 k-points) on 4 vCPUs (AMD EPYC).", "r²SCAN+SOC single point with band energies, 2 runs (8 atoms, 84 k-points): 12 s (bands at 102 k-points) and 20 s (bands at 301 k-points) on 16 vCPUs (AMD EPYC).", "BoltzTraP2, band interpolation and Boltzmann transport (8 atoms, 6 bands, 363 irreducible k-points): 5 s on 4 vCPUs (AMD EPYC).", "BoltzTraP2, band interpolation and search for valleys (8 atoms, 6 bands, 363 irreducible k-points): 3 s on 4 vCPUs (AMD EPYC).", "Together these used 11 vCPU-minutes."]}}